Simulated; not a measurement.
{"formula": "YPO4", "space_group": "I4_1/amd", "property": "doping limits", "method": {"name": "r²SCAN supercells of the charged native defects, at one k-point, corrected for their size, and set against HSE06's band edges", "program": "VASP 6.6.1, with our DFT code for the band edges and the permittivity, and pydefect 0.10.1 for the correction", "known_error": "Where two crystals' limits differed by 0.75 eV or more, the one with the lower value had reached the higher measured carrier density in 26 of 26 p-type pairs, mostly against three oxides, and 36 of 47 n-type ones, and in wide gaps the limits can be too hopeful by 0.7 eV or more."}, "notes": ["The limits are from vacancies of Y, P and O; the vacancy of a whole PO₄ ion; interstitial Y, P and O; the antisites O on Y, O on P, Y on O, P on O, P on Y and Y on P. Net charges are in brackets, with any spin. With its electrons paired, each is taken at its usual charges, or, if it has none, at growing charges of both signs, up to one that is too great for it, and beyond 4 only as far as its ions' full charges lead. Unpaired electrons are tried where one of those states has a level for them. A listed state needn't be the defect's stable one anywhere in the gap, and at a high charge may include carriers that the host traps beside it. No molecular ion was calculated as an interstitial. The supercell has 72 atoms, and its images lie 9.8 Å apart. There, at one mean-value k-point, away from Γ, VASP relaxed 91 defect structures with PBEsol, and then, with r²SCAN, each defect's best at each charge that it held. A relaxation stops, often at its first step in the second functional, once it is predicted to gain under 4 meV more in the first or 8 meV in the second, and that gain is counted. One that runs out of steps may have up to 50 meV left. The size correction (after Kumagai and Oba) uses a static permittivity of 8.2 to 9.3 by axis.", "A limit is the Fermi level at which the first of these native defects costs nothing, and says nothing of whether a dopant dissolves or is shallow.", "The remaining notes are on the crystal's structure and ground state.", "The gap in r²SCAN is typically 20 to 30% too narrow, by our tests."], "caution": "Some of these results are doubtful; see the notes after them.", "values": {"host_band_gap_eV": 7.82, "p_type_limit_above_valence_band_eV": 0.72, "n_type_limit_below_conduction_band_eV": 1.73, "growth_for_these_limits": "the best for each doping", "are_only_lower_bounds": true}, "structure": {"origin_choice": 2, "cell": {"a": 6.904, "c": 6.026}, "sites": [["Y", "4a", 0, 0.75, 0.125], ["P", "4b", 0, 0.25, 0.375], ["O", "16h", 0, 0.0754, 0.2157]], "relaxed_in": "r²SCAN", "starting_structure": "a measured one from the Crystallography Open Database"}, "ground_state": {"method": "r²SCAN", "program": "our DFT code", "energy_above_hull_meV_per_atom": 0, "magnetic_order": "none"}, "notes_on_the_results": {"notes": ["Aligned by the mean electrostatic potential, HSE06's valence-band top lies 0.83 eV below r²SCAN's, and its conduction-band bottom 0.38 eV above r²SCAN's, whose gap is 6.61 eV with the supercell's settings. The chemical potentials are bounded by the crystal's competing phases, calculated in our DFT code with r²SCAN at 0 K, and by O₂ at 1000 K and 1 bar, with free energies from CODATA and the NIST-JANAF tables. Any lower form of its own formula is ignored.", "p-type limit: 0.72 eV, counted from the valence-band top into the gap. With the Fermi level there, the PO₄ vacancy (3+) and the O vacancy (2+) cost nothing. This is in the growth that favours p-type doping most, with chemical potentials, counted from the elements at 0 K, of −9.21 eV for Y, −6.19 eV for P and −1.10 eV for O, in equilibrium with O₂ gas at 1000 K and 1 bar.", "In that growth, with the Fermi level at the valence-band top, the formation energies, in the order in which the donors would pin it, are −2.17 eV for the PO₄ vacancy (3+), −1.45 eV for the O vacancy (2+), 0.14 eV for interstitial Y (3+), 0.67 eV for Y on O (5+), 1.87 eV for interstitial P (5+), 2.81 eV for P on O (5+), 3.21 eV for Y on O (4+, spin 1/2), 3.38 eV for interstitial P (4+, spin 1/2), 2.09 eV for the PO₄ vacancy (2+, spin 1/2), 5.17 eV for P on O (4+, spin 1/2), 4.16 eV for Y on O (3+), 4.30 eV for interstitial Y (2+, spin 1/2), 6.47 eV for P on O (3+), 6.10 eV for P on Y (2+, spin 1), 3.57 eV for the O vacancy (+, spin 1/2), 7.78 eV for P on O (2+, spin 1/2), 7.83 eV for Y on O (2+, spin 1/2), 10.10 eV for O on Y (2+, spin 3/2), 6.55 eV for P on Y (+, spin 1/2), 9.65 eV for O on Y (+, spin 1), 9.67 eV for O on P (+), 9.85 eV for P on O (+) and 12.77 eV for Y on O (+). Where a defect costs more at a greater charge, by these energies it never takes that charge with the Fermi level in the gap. Around the PO₄ vacancy (3+), its 2 nearest Y (at first 3.01 Å away) move about 0.2 Å outwards, counted from where the ion's middle was.", "n-type limit: 1.73 eV, counted from the conduction-band bottom into the gap. With the Fermi level there, the Y vacancy (3−) costs nothing. This is in the growth that favours n-type doping most, with chemical potentials, counted from the elements at 0 K, of −3.66 eV for Y, −0.09 eV for P and −4.02 eV for O, in equilibrium with solid Y₂O₃ from the Materials Project and solid YP from the Materials Project.", "In that growth, with the Fermi level at the conduction-band bottom, the formation energies, in the order in which the acceptors would pin it, are −5.19 eV for the Y vacancy (3−), −4.68 eV for the P vacancy (5−), −4.49 eV for O on Y (5−), −1.69 eV for Y on P (2−), −5.69 eV for O on P (7−), −3.11 eV for O on P (6−, spin 1/2), −1.63 eV for the P vacancy (4−, spin 1/2), −1.62 eV for O on Y (4−, spin 1/2), −0.72 eV for interstitial O (2−), −0.93 eV for interstitial O (3−, spin 1/2), −0.46 eV for O on P (5−), 0.00 eV for P on O (3−), 0.07 eV for P on O (4−, spin 1/2), 0.28 eV for P on O (2−, spin 1/2), 0.57 eV for the Y vacancy (2−, spin 1/2), 0.47 eV for P on O (−), 2.06 eV for O on P (4−, spin 1/2), 1.97 eV for O on Y (3−), 3.96 eV for Y on O (4−, spin 1/2), 5.19 eV for Y on O (3−), 5.60 eV for O on P (3−), 4.51 eV for Y on O (2−, spin 1/2), 2.39 eV for interstitial O (−, spin 1/2), 6.04 eV for O on Y (2−, spin 1/2), 3.99 eV for Y on P (−, spin 1/2), 9.24 eV for O on P (2−, spin 1/2), 8.31 eV for Y on O (−), 11.61 eV for O on Y (−) and 14.12 eV for O on P (−). Where a defect costs more at a greater charge, by these energies it never takes that charge with the Fermi level in the gap. Around the Y vacancy (3−), its 8 nearest O (at first 2.31 to 2.38 Å away) move about 0.1 Å outwards.", "HSE06 often falls short in a gap this wide. DD-RSH-CAM, a hybrid whose exact exchange follows the crystal's screening in r²SCAN, puts the band edges 10.0 eV apart, by our DFT code and without spin–orbit coupling. In oxides that is often 0.5 eV or more too wide. With its edges in place of HSE06's, the same defects would give a p-type limit of 2.15 eV and an n-type limit of 2.52 eV. That can't be trusted across so large a difference, but the limits from HSE06 are probably too hopeful.", "O on Y (3+), O on P (3+), O on P (2+), P on O (7+) and P on O (6+) are left out, since each doesn't hold that charge here, and takes electrons from the valence band or from distant atoms. Whether a defect holds a charge was tested only in PBEsol or r²SCAN, so a state that is left out might be held with the Fermi level between r²SCAN's band edge and HSE06's. The p-type limit lies beyond r²SCAN's own band edge, so such a state could pin the Fermi level sooner. One of the runs for each of O on P (3+) and O on Y (5−) gave no usable energy, so a cheaper form may have been missed. A hole or an electron in a wide orbital that is made of a band's own states is taken to move with that band's edge from r²SCAN to HSE06. The formation energies above include that change, which is 0.83 eV for O on Y (+, spin 1) and 1.66 eV for O on Y (2+, spin 3/2).", "The remaining notes are on the crystal's structure and ground state.", "Learned potentials relaxed some other structures of this formula and put them higher, and DFT didn't calculate them, so one may still be lower."]}, "run_times": {"this_property": ["Our DFT code, r²SCAN single point (12 atoms, 4×4×4 k-mesh): 6 s on 4 vCPUs (AMD EPYC).", "Our DFT code, HSE06 single point with band energies (12 atoms, 32 k-points, bands at 3 k-points): 19 s on 16 vCPUs (AMD EPYC).", "Our DFT code, r²SCAN single point with band energies (12 atoms, 5×5×5 k-mesh, bands at 4 k-points): 7 s on 4 vCPUs (AMD EPYC).", "Our DFT code, r²SCAN DFPT Γ-point phonons, permittivity and Born charges with their ground state (12 atoms, 4×4×4 k-mesh, further k-points of its own for the field's response): 24 s on 16 vCPUs (Intel Xeon).", "pydefect, finite-size charge corrections, 144 runs: 2 to 4 s each on 4 vCPUs, summing to 6.0 min.", "Our DFT code, r²SCAN DFPT permittivity and Born charges with their ground state (12 atoms, 4×4×4 k-mesh, further k-points of its own for the field's response): 10 s on 4 vCPUs (Intel Xeon).", "Our DFT code, RPA@r²SCAN dielectric matrix at one q-point with its ground state (12 atoms, 4 k-points, 1,289 empty bands, 150 eV screening cutoff): 20 s on 16 vCPUs (Intel Xeon).", "Our DFT code, DD-RSH-CAM single point (12 atoms, 32 k-points): 20 s on 16 vCPUs (Intel Xeon).", "Our DFT code, DD-RSH-CAM's screened stand-in single point with band energies (12 atoms, 32 k-points, bands at 3 k-points): 36 s on 16 vCPUs (Intel Xeon).", "Its runs, timed or not, include those on the perfect crystal, and any on an element, but not those behind its hull of competing phases."]}}